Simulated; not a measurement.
{"property": "core-level binding energies and their shifts (XPS)", "surface": "α-cristobalite SiO₂(101) with 4.9 single silanols per nm²", "species": "MgCp2 (bis(cyclopentadienyl)magnesium), adsorbed whole. Its Mg is bonded to 1 O of the surface. Within the adsorbate 3 Mg–C bonds opened.", "structure_from": "r²SCAN+rVV10 in our DFT code relaxed it, after a search with a learned potential. It's the lowest structure found in which the adsorbate stays whole, and its reactions, which may lead lower, weren't searched for. In that functional it lies at -0.84 eV from the clean slab and the free adsorbate.", "series": ["Core levels after adsorption of compounds of Mg on α-cristobalite SiO₂(101) with 4.9 single silanols per nm², changing the ligands", "Core levels after adsorption of the compounds MCp2 on α-cristobalite SiO₂(101) with 4.9 single silanols per nm², changing the central atom M", "Core levels after adsorption of MgCp2 on hydroxylated crystalline oxides, changing the oxide", "Core levels after adsorption of MgCp2 on hydroxylated SiO₂, changing its form and face", "Core levels after adsorption of MgCp2 on the metals, nitrides and oxides that meet in selective deposition, changing the surface", "Core levels after adsorption of MgCp2 on α-cristobalite SiO₂(101), changing how the surface is ended"], "slab": "The slab was cut from the bulk crystal, with two sheets of tetrahedra. Its lowest layers are held at the bulk's places, and their cut bonds are capped with H. Its top was annealed with the learned potential PET-MAD-S 1.6, and r²SCAN+rVV10 then chose among several forms. Here its cell has 64 O, 32 Si, 26 H, Mg and 10 C in all, on 1.63 nm², which makes 0.61 of the added species per nm².", "definition": "A binding energy is the energy that takes one electron out of that atom's core shell, with the other electrons relaxed and the nuclei held, as in the main line of an X-ray photoelectron spectrum (XPS). It counts from the clean face's vacuum level, with the substrate's own lines held where they are on the clean face, as spectra are aligned in practice. A measured spectrum counts from the sample's Fermi level, and so lies several eV lower, so it's the distances between the lines here, the substrate's included, that compare with one. A shift is this line less the other, so that a positive one is a higher binding energy. Its initial-state part is the change in the depth of the shell's Kohn–Sham level without a hole, and its final-state part is the rest, which is negative where the hole is better screened. Satellites, multiplets and vibrations are left out.", "method": "Plane-wave PAW DFT in VASP 6.6.1, in r²SCAN, HSE06 and PBEsol, all on that one structure, with a cutoff of 450 eV, real-space projectors, Gaussian smearing of 0.05 eV, the Γ point, and the Coulomb kernel cut off across the vacuum. The PAW files are O, Si_GW, H, Mg_GW and C. Each energy is the difference of two self-consistent total energies, with and without the hole (ΔSCF). The hole is spherical and has no spin, and the rest of the core is frozen. The runs have no spin. The electron leaves the slab. Our own classical correction turns the thin slab, with a hole in every cell, into a thick solid with one hole. It treats the hole as a charge in a layered dielectric (after Komsa and Pasquarello, Phys. Rev. Lett. 110, 095505, 2013), whose permittivity is the slab's own answer to a field in r²SCAN. With a hole the bands' fillings are held, with few or no empty bands, so VASP's warnings of too few bands and of their order are expected. The energy is minimised until a step gains under 3 meV, or for at most 16 steps (twice, if those still gain over 30), in PBEsol from the ground state's orbitals, and then in each other functional from the last one's. That aims at the state which grows out of the ground state, though where the hole pulls an empty level down, electrons can drift into it. Charges are Bader's, from critic2, and count the hole's own. They're only a rough guide to a shift, since a hole makes its atom's basin swell, and the border between two atoms of one element moves easily. So a species' gain of Bader electrons overstates what the hole draws from the slab, most of all where its atom is bonded to the surface. A bond here is a distance within about 0.4 Å of the sum of two covalent radii.", "scale": "The calculation gives only differences, so each functional is made to match one measured line of each element, which no shift depends on: Mg 2p3/2 at 49.5 eV from the Fermi level in magnesium (as given by the X-Ray Data Booklet), with HSE06 made to match r²SCAN on MgCp2 gas instead; C 1s at 290.84 eV in CH4 gas (as given by Wang and Chong, 2025); O 1s at 539.9 eV in H2O gas (as given by Ozaki et al., 2016); Si 2p3/2 at 107.1 eV in SiH4 gas (our estimate from the 107.3 eV that Ozaki et al., 2016 give for Si 2p, which we take for the doublet's centre). ", "known_errors": "Our lab check was on OH, water and small molecules on oxides, half of them on TiO₂. r²SCAN missed 14 measured shifts between two lines of one element in one sample by 0.30 eV on average, or 11% of their mean size (HSE06 by 0.31 eV and PBEsol by 0.29 eV), and by 1.1 at most, and had the right sign in 14 of the 14 of 0.2 eV or more. It missed 4 distances between lines of unlike elements by 0.34 eV on average, or 0.16% (HSE06 by 0.26 eV and PBEsol by 0.53 eV), and by 0.5 at most. That met our own marks. It had no case like this one, with such a species on this sort of substrate, so these values' errors may be larger. The scale of Mg is set in a metallic crystal, and carries over to other materials less well. On such scales r²SCAN's binding energies of gases were off from measurements by -0.1 to +0.1 eV for Sn, -1.2 to -0.3 eV for Ti, -1.1 to -0.3 eV for Cr, +0.3 to +0.4 eV for Fe and +0.2 to +0.9 eV for Co (at most 0.3%), and no other element was tested. A distance between such a line and another element's has that error too, and shifts between like compounds should be surer. On the molecules by which we chose the PAW files, r²SCAN's shifts differed on average from those of all-electron PySCF, whose whole core relaxes, by 0.29 eV for Mg (12%; 4 molecules; 0.07 eV in the final-state part alone), 0.05 eV for C (1%; 10 molecules; 0.03 eV in the final-state part alone), 0.03 eV for O (2%; 8 molecules; 0.05 eV in the final-state part alone) and 0.18 eV for Si (7%; 6 molecules; 0.11 eV in the final-state part alone). In tests on a few insulators and semiconductors, a line moved by 0.03 eV on average and 0.16 at most with the holes twice as far apart, at the same coverage (21 holes, in PBEsol); by 0.03 eV on average and 0.10 at most with a thicker slab (9 holes, in PBEsol); by 0.01 eV on average and 0.08 at most with a finer k-mesh (15 holes, in PBEsol); by 0.03 eV on average and 0.13 at most with a cutoff of 600 eV and exact projectors (9 holes, in r²SCAN). Between our thin slabs of one compound, the distance of the substrate's own lines from each other varies by up to about 0.4 eV (0.7 in SrTiO₃). No shift of a surface species from a free molecule was checked against measurements, and such a one also has the error of the face's vacuum level. The lines are for this coverage, and include the field of the species in the other cells. In three PBEsol tests outside metals, a quarter of the coverage moved a line by 0.14 to 0.37 eV, or 14 to 27% of the species' change to the vacuum level. A line also depends on its structure: bonds 0.02 Å shorter moved one molecule's Hf 4f by 0.22 eV.", "doubts_on_the_structure": ["It counts as whole, but has 3 Mg–C bonds stretched by over 18%, and so has gone part of the way to a reaction."], "substrate": {"about": "Its own lines are of a hole on one atom near the clean slab's middle, which is only 4 Å under its outermost atoms, moved by their initial-state shifts to the mean of that element's atoms there.", "binding_energy_eV": {"Si 2p3/2": {"r²SCAN": 108.64, "HSE06": 108.69, "PBEsol": 108.4}, "O 1s": {"r²SCAN": 537.97, "HSE06": 537.95, "PBEsol": 537.94}}, "electronic_permittivity_in_the_slab's_middle_in_r²SCAN": 2.2, "change_of_the_vacuum_level_from_the_clean_face's_in_r²SCAN_eV": -0.03}, "lines": [{"line": "Mg 2p3/2", "atom": "Mg1", "which_is": "Mg in MgCp2, bonded to 7 C, and to O of the surface", "atoms_like_it_with_itself": 1, "bond_lengths_ang": {"C": "2.31 to 2.38", "surface O": [2.04]}, "height_over_the_clean_face's_outermost_heavy_atom_ang": 1.9, "binding_energy_eV": {"r²SCAN": 56.4, "HSE06": 56.45, "PBEsol": 56.21}, "shifts": [{"from": "free MgCp2's Mg bonded to 10 C", "eV": {"r²SCAN": -0.26, "HSE06": -0.21, "PBEsol": -0.29}, "initial-state_part_in_r²SCAN_eV": 0.43, "final-state_part_in_r²SCAN_eV": -0.69}], "in_r²SCAN": {"bader_charge_without_and_with_the_hole_e": [1.66, 2.06], "species'_gain_of_bader_electrons_with_the_hole": 0.1, "correction_for_the_hole's_images_already_included_eV": 2.26}}, {"line": "C 1s", "atom": "C2", "which_is": "C in MgCp2, bonded to H, 2 C and Mg", "atoms_like_it_with_itself": 7, "bond_lengths_ang": {"H": [1.08], "C": [1.41, 1.42], "Mg": [2.36]}, "height_over_the_clean_face's_outermost_heavy_atom_ang": 2.0, "binding_energy_eV": {"r²SCAN": 289.49, "HSE06": 289.52, "PBEsol": 289.55}, "shifts": [{"from": "free MgCp2's C bonded to H, 2 C and Mg", "eV": {"r²SCAN": -0.48, "HSE06": -0.49, "PBEsol": -0.53}, "initial-state_part_in_r²SCAN_eV": 0.2, "final-state_part_in_r²SCAN_eV": -0.68}], "in_r²SCAN": {"bader_charge_without_and_with_the_hole_e": [-0.23, -1.3], "species'_gain_of_bader_electrons_with_the_hole": 0.06, "range_of_the_like_atoms'_initial-state_shifts_from_this_one_eV": [-0.2, 0.08], "correction_for_the_hole's_images_already_included_eV": 2.26}}, {"line": "C 1s", "atom": "C3", "which_is": "C in MgCp2, bonded to H and 2 C", "atoms_like_it_with_itself": 3, "bond_lengths_ang": {"H": [1.08], "C": [1.41, 1.41]}, "height_over_the_clean_face's_outermost_heavy_atom_ang": 2.4, "binding_energy_eV": {"r²SCAN": 289.16, "HSE06": 289.19, "PBEsol": 289.27}, "shifts": [{"from": "free MgCp2's C bonded to H, 2 C and Mg", "eV": {"r²SCAN": -0.81, "HSE06": -0.82, "PBEsol": -0.81}, "initial-state_part_in_r²SCAN_eV": -0.08, "final-state_part_in_r²SCAN_eV": -0.73}], "in_r²SCAN": {"bader_charge_without_and_with_the_hole_e": [-0.05, -1.22], "species'_gain_of_bader_electrons_with_the_hole": 0.08, "range_of_the_like_atoms'_initial-state_shifts_from_this_one_eV": [-0.06, 0.09], "correction_for_the_hole's_images_already_included_eV": 2.29}}, {"line": "O 1s", "atom": "O4", "which_is": "surface O bonded to H and Si, and to Mg of the species", "atoms_like_it_with_itself": 1, "bond_lengths_ang": {"H": [0.99], "Si": [1.65], "species Mg": [2.04]}, "height_over_the_clean_face's_outermost_heavy_atom_ang": 0.2, "binding_energy_eV": {"r²SCAN": 538.86, "HSE06": 538.82, "PBEsol": 538.78}, "shifts": [{"from": "the substrate's own line", "eV": {"r²SCAN": 0.88, "HSE06": 0.87, "PBEsol": 0.84}, "initial-state_part_in_r²SCAN_eV": 0.86, "final-state_part_in_r²SCAN_eV": 0.02}], "in_r²SCAN": {"bader_charge_without_and_with_the_hole_e": [-1.53, -0.94], "correction_for_the_hole's_images_already_included_eV": 2.15}}], "agreement_of_the_functionals": {"shifts_whose_sign_they_agree_on": 4, "shifts_whose_sign_they_disagree_on": 0, "their_mean_span": "0.04 eV, or 7% of the shifts' mean size"}, "clean_face's_top_atoms'_binding_energies_in_r²SCAN_eV": ["O bonded to H and Si, 0.3 Å deep: 538.52", "O bonded to 2 Si, 1.3 Å deep: 538.13", "O bonded to 2 Si, 1.9 Å deep: 538.04", "O bonded to 2 Si, 2.9 Å deep: 537.98"], "structure": {"about": "In Å, with z along the outward normal. The atoms with lines are numbered, and the rest of the species and the slab's nearest atoms follow.", "cell_ang": [[12.857, 0.0, 0.0], [-2.052, 12.692, 0.0], [0.0, 0.0, 23.0]], "atoms": ["Mg1 0.00 0.00 0.00", "C2 -0.66 2.27 0.07", "C3 -0.10 -2.94 0.50", "O4 0.15 -1.07 -1.74", "C -1.37 -1.25 1.39", "C -0.07 -1.85 1.39", "C -1.39 -3.03 -0.06", "C -2.17 -1.98 0.49", "H -1.71 -0.48 2.06", "H 0.74 -1.61 2.08", "H 0.73 -3.61 0.29", "H -1.72 -3.79 -0.75", "H -3.23 -1.82 0.35", "C 1.38 1.68 0.96", "C 1.52 1.73 -0.45", "C 0.26 2.10 -1.00", "C 0.04 2.01 1.27", "H 2.16 1.45 1.66", "H 2.43 1.52 -1.00", "H 0.02 2.21 -2.05", "H -1.69 2.55 -0.03", "H -0.38 2.06 2.27", "H -0.14 -1.97 -1.48", "Si 0.33 -0.60 -3.31", "H -2.87 -1.77 -1.60", "H 1.63 4.14 -1.51", "H 1.35 -4.74 -1.89", "O 0.36 3.64 -4.14", "O 1.63 0.34 -3.31", "O -0.99 0.22 -3.71", "O 0.47 -1.87 -4.30", "O -3.37 -1.41 -2.35", "O -2.11 3.48 -3.25", "O 0.45 -4.79 -2.24", "O -3.72 1.79 -1.89", "O 2.74 2.71 -3.80", "Si 1.86 4.07 -3.71", "H -3.54 0.84 -1.86", "O -2.64 -3.58 -3.74", "O 1.95 4.71 -2.22", "Si -1.12 4.29 -4.23", "Si 2.65 1.16 -4.25", "O 5.70 1.56 -2.23"]}, "run_times": ["the ground state of a slab in VASP, in PBEsol and then r²SCAN and then HSE06, with its answer to a field (133 atoms): 1,149 s on 16 vCPUs (AMD EPYC).", "a core hole of a slab in VASP, in PBEsol and then r²SCAN and then HSE06, 4 runs (133 atoms): 567 to 778 s each on 16 vCPUs (AMD EPYC)."]}